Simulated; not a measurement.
{"material": "amorphous SiO₂/largely crystalline HfO₂ with an oxide layer of 75% Ho and 25% Gd", "family": "dipole layers between amorphous silica and largely crystalline hafnia", "design": {"dopant": "Ho", "codopant": "Gd", "share": 25}, "added_cations_1e14_per_cm2": {"Gd": 1.81, "Ho": 5.44}, "method": "Learned potentials made this structure. NEP89 quenched the two films, and PET-MAD relaxed them, and then, with every mass set to 25 u, melted the middle of the stack at 5000 K, held it at 3200 K for 4.5 ps, cooled it to 1400 K in 9 ps and then to 100 K, and relaxed it. r²SCAN in VASP at 420 eV (PAW, Γ point, dipole correction) then relaxed it for up to 12 steps, towards 0.12 eV/Å. Atoms tagged 0 stayed where the potentials put them, and those tagged 2 moved as one body. A threshold shift is the vacuum step of a blank, which is the same stack with a layer of HfO₂, less this stack's. The learned potential is poor for open 4f shells, so it melted Y in place of Gd, and only the DFT relaxation tells the two apart. There Gd is trivalent, with its 4f electrons held in the core, so their levels are left out of the gap. The learned potential is poor for open 4f shells, so it melted Y in place of Ho, and only the DFT relaxation tells the two apart. There Ho is trivalent, with its 4f electrons held in the core, so their levels are left out of the gap. Our DFT code has no PAW file of Eu, Gd or Yb with 4f in the core, so VASP calculated these cells. The undoped ones are our DFT code's.", "check_against_measurements": "This method missed its check: for six elements, differences between mean shifts were 0.32 V off, where 0.25 was allowed and predicting no change gives 0.44. That supports a large change's direction, and not its size. The other quantities are unchecked. Measured with Gd alone, in other stacks: about −0.35 V from a cap of unknown dose, though +0.11 V without the gate's silicon overlayer (Caraveo-Frescas et al., Applied Physics Letters, 2012). No measured shift was compared for Ho.", "limits": "There is no silicon channel, gate metal or fixed charge, and the layer was put at the interface by hand. The potentials have no explicit long-range electrostatics. PET-MAD's energies favour large dipoles more than r²SCAN's do, so it probably exaggerates differences between layers. The slab's free faces can set its gap. The melt's height is fixed by an assumed volume for each oxide, which the added thickness mostly repeats.", "note": "This is one small glass. Its step scatters from glass to glass by 0.6 to 1.2 V, depending on the layer, so only the mean of many is a prediction. A state's shares are of its weight inside VASP's PAW spheres, and another division would give other shares.", "caution": "Some of these results are doubtful; see the notes after them.", "zero_of_the_shifts": "The blank only adds HfO₂ to HfO₂, which should shift nothing, yet its vacuum step lies 0.26 ± 0.05 V from that of the stack with no layer, for an unknown cause. So the zero of these shifts is unsure by about that much, and those from the blank were mostly more negative than the measured ones. This layer's mean shift is negative from the blank and positive from the stack with no layer, so the calculation doesn't show which way it moves a threshold.", "threshold_shift_of_all_cells_V": {"mean": -0.245, "standard_error": 0.076, "cells": 127, "mean_from_the_stack_with_no_layer": 0.015}, "r2SCAN": {"vacuum_step_hafnia_less_silica_eV": -3.231, "slab_gap_eV": 2.359, "highest_filled_state_shares": {"Si": 0.01, "O": 0.97, "Hf": 0.0, "Ho": 0.02, "Gd": 0.0}, "lowest_empty_state_shares": {"Si": 0.0, "O": 0.15, "Hf": 0.85, "Ho": 0.0, "Gd": 0.0}, "threshold_shift_V": 1.827, "largest_force_left_eV_per_angstrom": 0.117, "dopants": {"Gd": {"effective_coordination_number": 5.15, "oxygen_bond_angstrom": 2.316, "share_of_its_oxygens_on_Si": 0.36, "share_of_its_oxygens_on_Hf": 0.55}, "Ho": {"effective_coordination_number": 5.21, "oxygen_bond_angstrom": 2.246, "share_of_its_oxygens_on_Si": 0.59, "share_of_its_oxygens_on_Hf": 0.52}}, "Si_O_Si_bridges": 40, "oxygens_on_one_Si": 16, "O_O_bonds": 0}, "structure_from_the_learned_potentials": {"cell_angstrom": [10.5, 10.5, 29.0], "elements": "Si O Si O O Si Si O Si O O O O Si O Si O O O O Si O Si O O Si Si Si O O O O Si O O Si O O O Si O O O Si O Si O O O O O O O Si Si O O O O O O O Si Si Si O Si O O Si O O O Hf O O O Hf Hf O Hf O O O O O O O O O O Hf O O O Hf O O O Hf O O O O O Hf O O O Hf O Hf O Hf Hf O Hf O O O O O Hf Hf O Hf Hf O O O Hf O Hf Hf O O Hf O O O Hf O Hf Hf Ho O O Ho O Gd O O Ho O Gd Ho O Ho O O O Ho O O", "tags": "00001100011011111111101000011110101011010100110101001100111000000000110012211121221212212221111111212211222122122122121112221111221221122122211111111111111111111111", "positions_angstrom": [[4.75, 7.036, 8.585], [2.42, 5.132, 5.839], [0.911, 1.338, 6.104], [9.968, 1.146, 5.335], [6.629, 1.014, 9.95], [7.523, 5.857, 9.228], [4.015, 5.354, 6.216], [6.361, 6.863, 8.795], [9.177, 10.267, 5.768], [10.218, 8.644, 9.478], [9.278, 8.34, 11.917], [8.077, 5.046, 7.937], [4.829, 1.948, 12.177], [2.121, 3.647, 9.59], [7.069, 4.81, 10.4], [8.901, 8.282, 10.373], [2.134, 7.497, 11.752], [1.163, 1.608, 14.59], [3.524, 2.963, 10.114], [2.363, 8.856, 9.095], [1.45, 6.187, 11.165], [4.184, 5.686, 7.825], [3.366, 10.072, 9.682], [8.884, 2.545, 8.049], [4.571, 6.675, 5.428], [6.017, 2.934, 6.191], [1.333, 4.062, 6.432], [6.401, 10.12, 10.854], [0.6, 5.713, 12.543], [6.962, 4.105, 13.035], [4.747, 9.631, 10.693], [9.097, 10.41, 7.408], [3.973, 3.225, 11.678], [2.568, 8.235, 5.448], [4.853, 4.595, 11.802], [8.727, 3.839, 7.076], [2.211, 0.401, 10.545], [4.24, 0.626, 8.782], [7.56, 3.459, 5.987], [0.039, 0.713, 13.775], [10.188, 4.301, 6.439], [6.728, 10.425, 12.374], [1.618, 2.688, 5.598], [0.97, 7.788, 8.8], [0.925, 6.411, 9.575], [0.769, 1.152, 10.678], [4.386, 8.223, 7.524], [0.953, 2.695, 10.202], [6.209, 0.022, 7.443], [9.927, 0.739, 9.825], [0.701, 8.116, 7.266], [10.209, 9.089, 5.247], [3.038, 3.478, 13.082], [9.343, 5.438, 16.134], [6.171, 10.5, 5.813], [0.667, 1.459, 7.703], [8.66, 6.742, 9.907], [8.834, 6.868, 15.601], [4.195, 7.095, 10.06], [5.818, 1.536, 5.352], [7.659, 10.104, 5.238], [1.819, 3.884, 7.954], [4.148, 8.184, 5.902], [5.887, 1.155, 8.553], [1.2, 8.951, 5.962], [4.926, 4.071, 5.799], [9.696, 1.158, 8.294], [5.078, 9.391, 5.312], [0.271, 0.99, 12.203], [6.423, 5.125, 11.851], [1.77, 10.483, 5.973], [5.759, 2.565, 7.762], [1.343, 2.511, 17.786], [4.352, 2.438, 23.338], [0.351, 9.442, 21.75], [6.433, 4.147, 20.004], [3.658, 6.199, 13.843], [5.648, 9.386, 19.652], [7.018, 7.688, 22.235], [4.367, 0.414, 19.27], [4.354, 5.937, 23.337], [3.208, 0.689, 23.76], [6.802, 2.327, 18.176], [5.651, 7.687, 23.708], [5.372, 2.384, 14.757], [0.354, 5.94, 21.75], [5.602, 9.441, 21.751], [9.349, 4.16, 19.789], [0.399, 4.188, 23.704], [8.128, 2.438, 21.946], [8.13, 5.939, 21.944], [2.636, 4.253, 17.779], [4.372, 7.853, 19.619], [9.506, 0.691, 19.989], [3.588, 7.912, 16.711], [5.601, 6.08, 19.62], [9.468, 5.67, 17.783], [6.785, 0.668, 20.14], [8.458, 4.189, 23.758], [0.162, 5.901, 19.607], [5.599, 2.44, 21.751], [3.21, 7.689, 23.759], [1.816, 9.415, 18.229], [9.6, 7.663, 19.546], [0.348, 2.437, 21.747], [9.603, 2.437, 23.334], [3.207, 4.189, 23.762], [3.828, 2.757, 18.541], [5.649, 4.188, 23.707], [9.606, 9.438, 23.338], [9.125, 1.416, 14.31], [9.603, 5.937, 23.335], [0.402, 0.69, 23.707], [7.933, 4.095, 18.314], [1.767, 4.189, 22.234], [2.88, 9.44, 21.948], [2.725, 0.858, 18.125], [5.602, 5.938, 21.75], [3.077, 0.517, 16.267], [6.854, 7.696, 20.087], [1.46, 4.144, 20.009], [8.46, 0.69, 23.762], [4.354, 9.439, 23.336], [7.017, 0.689, 22.236], [6.247, 6.605, 12.426], [0.246, 9.423, 19.571], [1.912, 5.413, 14.209], [1.485, 5.958, 18.044], [2.877, 2.44, 21.949], [2.881, 5.938, 21.948], [5.43, 2.261, 19.614], [5.65, 0.69, 23.709], [1.766, 0.688, 22.232], [2.828, 7.494, 18.377], [6.868, 5.867, 18.087], [8.129, 9.439, 21.954], [1.768, 7.689, 22.233], [1.528, 0.832, 19.985], [8.46, 7.686, 23.761], [0.401, 7.69, 23.706], [7.016, 4.189, 22.233], [8.316, 4.145, 16.232], [8.167, 0.641, 18.527], [0.173, 2.467, 19.624], [6.887, 1.868, 13.294], [1.267, 7.12, 14.889], [2.233, 4.848, 10.698], [10.211, 2.593, 15.91], [6.851, 9.554, 18.06], [4.966, 4.489, 14.266], [2.973, 4.393, 15.844], [0.142, 4.719, 15.446], [9.998, 7.653, 13.691], [7.482, 9.104, 10.17], [2.421, 8.997, 15.27], [8.233, 7.759, 17.874], [9.472, 9.697, 17.917], [4.254, 7.754, 12.136], [1.512, 7.63, 20.126], [3.6, 9.651, 13.674], [3.968, 5.544, 18.613], [3.534, 1.331, 14.088], [9.297, 2.291, 17.948], [0.242, 9.672, 14.249]]}, "structure_after_r2SCAN": {"cell_angstrom": [10.5, 10.5, 29.0], "elements": "Si O Si O O Si Si O Si O O O O Si O Si O O O O Si O Si O O Si Si Si O O O O Si O O Si O O O Si O O O Si O Si O O O O O O O Si Si O O O O O O O Si Si Si O Si O O Si O O O Hf O O O Hf Hf O Hf O O O O O O O O O O Hf O O O Hf O O O Hf O O O O O Hf O O O Hf O Hf O Hf Hf O Hf O O O O O Hf Hf O Hf Hf O O O Hf O Hf Hf O O Hf O O O Hf O Hf Hf Ho O O Ho O Gd O O Ho O Gd Ho O Ho O O O Ho O O", "tags": "00001100011011111111101000011110101011010100110101001100111000000000110012211121221212212221111111212211222122122122121112221111221221122122211111111111111111111111", "positions_angstrom": [[4.75, 7.036, 8.585], [2.42, 5.132, 5.839], [0.911, 1.338, 6.104], [9.968, 1.146, 5.335], [6.622, 0.974, 9.955], [7.52, 5.845, 9.213], [4.015, 5.354, 6.216], [6.361, 6.863, 8.795], [9.177, 10.267, 5.768], [10.233, 8.616, 9.518], [9.193, 8.329, 11.924], [8.077, 5.046, 7.937], [4.842, 1.727, 12.063], [2.146, 3.572, 9.542], [7.071, 4.746, 10.333], [8.886, 8.257, 10.362], [2.093, 7.361, 11.79], [1.268, 1.128, 14.418], [3.544, 2.845, 10.002], [2.367, 8.8, 9.095], [1.471, 6.088, 11.05], [4.184, 5.686, 7.825], [3.394, 10.011, 9.64], [8.884, 2.545, 8.049], [4.571, 6.675, 5.428], [6.017, 2.934, 6.191], [1.333, 4.062, 6.432], [6.382, 10.041, 10.791], [0.55, 5.507, 12.335], [7.01, 3.829, 12.903], [4.763, 9.518, 10.608], [9.097, 10.41, 7.408], [3.992, 3.006, 11.564], [2.568, 8.235, 5.448], [4.879, 4.364, 11.738], [8.727, 3.839, 7.076], [2.251, 0.352, 10.501], [4.251, 0.589, 8.764], [7.56, 3.459, 5.987], [0.109, 0.252, 13.613], [10.188, 4.301, 6.439], [6.705, 10.263, 12.333], [1.618, 2.688, 5.598], [0.97, 7.788, 8.8], [0.935, 6.37, 9.506], [0.796, 1.068, 10.62], [4.386, 8.223, 7.524], [0.989, 2.637, 10.225], [6.209, 0.022, 7.443], [9.918, 0.718, 9.81], [0.701, 8.116, 7.266], [10.209, 9.089, 5.247], [2.991, 3.239, 12.908], [9.292, 4.922, 15.678], [6.171, 10.5, 5.813], [0.667, 1.459, 7.703], [8.659, 6.703, 9.929], [8.78, 6.382, 15.232], [4.162, 7.021, 10.046], [5.818, 1.536, 5.352], [7.659, 10.104, 5.238], [1.819, 3.884, 7.954], [4.148, 8.184, 5.902], [5.887, 1.155, 8.553], [1.2, 8.951, 5.962], [4.926, 4.071, 5.799], [9.696, 1.158, 8.294], [5.078, 9.391, 5.312], [0.287, 0.719, 12.1], [6.441, 4.913, 11.796], [1.77, 10.483, 5.973], [5.759, 2.565, 7.762], [1.376, 1.946, 17.408], [4.385, 1.871, 22.834], [0.385, 8.874, 21.246], [6.486, 3.584, 19.523], [3.588, 5.983, 13.717], [5.686, 8.816, 19.149], [7.051, 7.121, 21.731], [4.427, -0.142, 18.838], [4.388, 5.37, 22.833], [3.242, 0.122, 23.256], [6.838, 1.759, 17.693], [5.684, 7.119, 23.204], [5.36, 2.129, 14.633], [0.387, 5.373, 21.245], [5.635, 8.873, 21.247], [9.388, 3.612, 19.337], [0.432, 3.621, 23.2], [8.161, 1.871, 21.442], [8.163, 5.371, 21.44], [2.644, 3.7, 17.472], [4.415, 7.287, 19.204], [9.538, 0.118, 19.49], [3.808, 7.438, 16.406], [5.645, 5.531, 19.143], [9.486, 5.091, 17.331], [6.847, 0.087, 19.646], [8.491, 3.621, 23.253], [0.165, 5.36, 19.122], [5.632, 1.872, 21.247], [3.243, 7.122, 23.255], [1.864, 8.861, 17.768], [9.633, 7.107, 19.043], [0.382, 1.87, 21.243], [9.637, 1.87, 22.83], [3.241, 3.622, 23.258], [3.87, 2.2, 18.147], [5.683, 3.62, 23.203], [9.639, 8.87, 22.834], [9.202, 0.932, 14.209], [9.636, 5.37, 22.831], [0.435, 0.122, 23.203], [7.958, 3.535, 17.856], [1.8, 3.621, 21.73], [2.913, 8.872, 21.443], [2.78, 0.32, 17.739], [5.635, 5.37, 21.246], [3.228, 0.025, 15.935], [6.901, 7.142, 19.601], [1.501, 3.582, 19.541], [8.493, 0.123, 23.258], [4.387, 8.871, 22.832], [7.05, 0.121, 21.732], [6.209, 6.334, 12.501], [0.278, 8.858, 19.067], [1.896, 5.038, 13.948], [1.514, 5.414, 17.629], [2.91, 1.872, 21.445], [2.914, 5.37, 21.444], [5.494, 1.682, 19.126], [5.683, 0.123, 23.205], [1.8, 0.12, 21.728], [2.885, 6.934, 17.949], [6.892, 5.313, 17.62], [8.162, 8.872, 21.45], [1.802, 7.121, 21.729], [1.546, 0.248, 19.547], [8.493, 7.118, 23.257], [0.434, 7.122, 23.202], [7.049, 3.621, 21.729], [8.276, 3.624, 15.793], [8.211, 0.075, 18.018], [0.177, 1.902, 19.164], [6.921, 1.647, 13.258], [1.2, 6.656, 14.799], [2.323, 4.799, 10.597], [10.327, 2.176, 15.592], [6.893, 8.993, 17.575], [4.993, 4.299, 14.174], [2.912, 3.965, 15.565], [0.085, 4.244, 14.964], [10.041, 7.283, 13.452], [7.484, 9.069, 10.086], [2.542, 8.481, 14.923], [8.251, 7.218, 17.377], [9.515, 9.133, 17.437], [4.29, 7.567, 12.06], [1.536, 7.089, 19.658], [3.701, 9.372, 13.386], [3.996, 4.998, 18.206], [3.59, 1.001, 13.868], [9.314, 1.775, 17.535], [0.368, 9.22, 14.049]]}, "notes_on_the_results": {"known_limit": "Where our DFT code holds a lanthanide's 4f shell in the core, it uses pslibrary's PAW files with an added f projector. That projector was set by agreement with VASP, so a repeat in VASP isn't wholly independent. "}, "run_times": ["melt and quench of 2 cells with the learned potential PET-MAD, 64 runs (164 atoms): 2,476 to 5,236 s each on 4 vCPUs (AMD EPYC, Intel Xeon).", "r²SCAN relaxation in VASP, 128 runs (164 atoms): 1,748 to 6,874 s each on 16 vCPUs (AMD EPYC, Intel Xeon).", "HSE06 single point in VASP, 4 runs (164 atoms): 1,313 to 2,103 s each on 16 vCPUs (AMD EPYC, Intel Xeon)."]}